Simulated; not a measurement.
{"formula": "Na6MnO4", "space_group": "P6_3mc", "property": "surface energy and band edges", "of": {"face": "(2 1 -3 0)", "termination": "half a plane of Na, with 2 Na (out of Na2MnO) at 0.34 Å, O at 0.47 Å, O at 0.93 Å, 2 Na at 1.47 Å, O at 1.57 Å, MnO (out of Na2MnO) at 1.93 Å, half a plane of Na at 2.25 Å and 2 Na at 2.47 Å beneath it as cut"}, "method": {"name": "r²SCAN+U (U = 1.7 eV on Mn) on a slab", "program": "dft"}, "notes": ["The cut isn't flat, but goes round some atoms.", "The cut breaks 20.2 Na–O (2.32 to 2.75 Å) bonds per nm², for the two new faces together.", "With a U, the d or f electrons at a face may have several states, and no other was sought.", "The slab is bare and stoichiometric. A learned potential (PET-OMat) chose its cut and starting positions, from which r²SCAN+U relaxed it, with its middle held.", "The remaining notes are on the crystal's structure and ground state.", "In our tests on oxides of divalent Mn or Ni, the gap in r²SCAN with a U was mostly too narrow, by up to 1.8 eV.", "r²SCAN+U can choose the wrong magnetic order, or give one to a crystal that really has none."], "caution": "Some of these results are doubtful; see the notes after them.", "values": {"surface_energy_J_per_m2": null, "ionisation_energy_eV": null, "electron_affinity_eV": null}, "structure": {"cell": {"a": 7.636, "c": 5.867}, "sites": [["Na", "6c", 0.1401, 0.8599, 0], ["Na", "6c", 0.4616, 0.5384, 0.3316], ["Mn", "2b", "1/3", "2/3", 0.7262], ["O", "2b", "1/3", "2/3", 0.0697], ["O", "6c", 0.1869, 0.8131, 0.6088]], "relaxed_in": "r²SCAN+U (U = 1.7 eV on Mn)", "starting_structure": "a calculated one from the Materials Project", "slab": {"atoms": 176, "thickness_A": 20.0, "surface_cell": {"a": 5.87, "b": 20.2, "gamma": 90.0}}}, "ground_state": {"method": "r²SCAN+U", "program": "dft", "energy_above_hull_meV_per_atom": 14, "magnetic_order": "ferromagnetic", "kind_of_order_is_decided_in_this_method": false}, "notes_on_the_results": {"notes": ["More than 3.5 Å below the face, neighbouring atoms move 0.5 Å against each other as the slab relaxes, so it may no longer be a piece of this crystal. So its figures are unreliable, and none is given as a value.", "The remaining notes are on the crystal's structure and ground state.", "The magnetic order is undecided, since the lowest states are too close to rank with confidence.", "The gap depends on the order: in r²SCAN+U and on the same k-points, another state, with opposed spins and no net moment, has a gap that is 0.14 eV wider."], "on_the_method": {"known_error": "None applies, since it gives no value."}}, "run_times": {"this_property": ["The learned potential PET-OMat, first guess at the structure, which DFT may not use (22 atoms): 8 s on 4 vCPUs (Intel Xeon).", "The learned potential PET-OMat, screening and relaxations of candidate slabs, 5 runs: from 7 s (at most 96 atoms) to 3.5 min (at most 96 atoms, 7 faces) on 16 vCPUs, summing to 10 min.", "r²SCAN+U relaxation in a fixed cell, 6 runs (spin-polarised, cell with vacuum): from 45 s (44 atoms, 9 k-points, 6 steps) to 7.3 min (176 atoms, 8 k-points, 5 steps) on 16 vCPUs (AMD EPYC), summing to 16 min.", "r²SCAN+U single point, 9 runs (spin-polarised): from 14 s (22 atoms, 140 k-points) to 6.9 min (176 atoms, 10 k-points, cell with vacuum) on 16 vCPUs, summing to 18 min.", "r²SCAN+U single point, 2 runs (22 atoms, spin-polarised): 35 s (135 k-points) and 67 s (120 k-points) on 4 vCPUs (AMD EPYC).", "r²SCAN+U single point with band energies, 3 runs (spin-polarised, cell with vacuum): from 1.7 min (66 atoms, 20 k-points, bands at 22 k-points) to 14 min (176 atoms, 10 k-points, bands at 13 k-points) on 16 vCPUs (AMD EPYC), summing to 21 min.", "r²SCAN+U single point with band energies (22 atoms, 36 k-points, bands at 1 k-point, spin-polarised): 20 s on 4 vCPUs (AMD EPYC).", "HSE06 single point with band energies (22 atoms, 36 k-points, bands at 2 k-points, spin-polarised): 59 s on 16 vCPUs (AMD EPYC).", "HSE06 single point, 2 runs (spin-polarised, cell with vacuum): 2.9 min (44 atoms, 9 k-points) and 5.3 min (66 atoms, 6 k-points) on 16 vCPUs (AMD EPYC).", "Together these used 20 vCPU-hours.", "These runs were for 3 cuts of its faces together."]}}